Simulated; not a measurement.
{"formula": "Ti5Ga3Al", "space_group": "P6_3/mcm", "property": "electric field gradients and quadrupole couplings", "method": {"name": "r²SCAN", "program": "dft", "known_error": "In our tests on 74 crystals, none a known magnet or with a U, 83 quadrupole couplings lay typically 10% from the measured ones, but small ones can be far off, and in four salts with nearly degenerate d orbitals Fe's Mössbauer splittings were mostly 1.6 to 3 times too large."}, "notes": ["The gradients are for atoms at rest. Vzz is the tensor's principal value of largest size. A coupling is the size of eQVzz/h, for the isotope's tabulated quadrupole moment Q (Stone, IAEA, INDC(NDS)-0833, 2021). A site's number counts its element's sites in the structure's order.", "The gradients are those of the magnetic state, whose order, uneven filling of the orbitals or slight distortion can give a site a gradient or an asymmetry that the structure's symmetry forbids. Where it makes a site's atoms differ, the largest is given. An NQR line leaves out the hyperfine field of that order, which would split it.", "The remaining notes are on the crystal's structure and ground state.", "r²SCAN can give a metal moments that are too large, or that the real one lacks, and can choose the wrong order."], "caution": "Some of these results are doubtful; see the notes after them.", "structure": {"cell": {"a": 7.812, "c": 5.422}, "sites": [["Ti", "4d", "1/3", "2/3", 0], ["Ti", "6g", 0.2991, 0, 0.25], ["Ga", "6g", 0.6323, 0, 0.25], ["Al", "2b", 0, 0, 0]], "relaxed_in": "r²SCAN", "starting_structure": "a calculated one from the Alexandria database"}, "values": {"sites": {"Ti1": {"Vzz_1e21_V_per_m2": -0.02}, "Ti2": {"Vzz_1e21_V_per_m2": -3.73, "asymmetry": 0.35, "isotope": "49Ti", "quadrupole_coupling_size_MHz": 22.3, "highest_NQR_line_MHz": 4.72}, "Ga": {"Vzz_1e21_V_per_m2": -6.45, "asymmetry": 0.13, "isotope": "69Ga", "quadrupole_coupling_size_MHz": 26.7, "highest_NQR_line_MHz": 13.4}, "Al": {"Vzz_1e21_V_per_m2": -0.76, "asymmetry": 0.0, "Vzz_axis": "along c (towards a neighbouring Al)", "isotope": "27Al", "quadrupole_coupling_size_MHz": 2.69, "highest_NQR_line_MHz": 0.806}}}, "ground_state": {"method": "r²SCAN", "program": "dft", "energy_above_hull_meV_per_atom": 43, "magnetic_order": "antiferromagnetic", "kind_of_order_is_decided_in_this_method": false}, "notes_on_the_results": {"notes": ["By Löwdin's projections, Al's p orbital along the axis of Vzz holds 0.76 electrons, and the two across it 0.76 each on average. These counts move charge from anions to cations, so they compare only between sites with like neighbours, and to about 0.03 electron. In our tests an imbalance of under 0.2 electron followed the gradient poorly.", "At Ti1, Ti2 and Ga, a coarser mesh of k-points may change the gradient by up to a quarter, or by 0.04 × 10²¹ V/m² where it is small.", "At Ti1 the asymmetry comes out as 0.00, and 49Ti's coupling and highest NQR line as 0.134 and 0.029 MHz. Only Vzz is given as a value, and it shows only that the gradient is near zero, since in a metal so small a one may be mostly the k-mesh's noise.", "The remaining notes are on the crystal's structure and ground state.", "The magnetic order is undecided, since the lowest states are too close to rank with confidence."]}, "run_times": {"this_property": ["r²SCAN single point with electric field gradients, 2 runs (18 atoms, spin-polarised): 65 s (441 k-points) and 2.2 min (768 k-points) on 16 vCPUs (AMD EPYC).", "r²SCAN single point (18 atoms, 490 k-points, spin-polarised): 89 s on 16 vCPUs (AMD EPYC).", "Together these used 77 vCPU-minutes."]}}